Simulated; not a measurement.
{"formula": "Sr3Zn2Sn3", "space_group": "Cmcm", "property": "Mössbauer parameters", "of": {"nucleus": "119Sn"}, "method": {"name": "r²SCAN", "program": "dft", "known_error": "In our tests its isomer shifts missed 27 measured ones by 0.12 mm/s on average, and its splittings were typically a quarter off, and too large for tin(II)."}, "notes": ["The parameters are for atoms at rest. Velocities are for the γ ray of 23.87 keV. The splitting has the sign of eQVzz, for the excited level's tabulated quadrupole moment Q of −132 mb (Stone, IAEA, INDC(NDS)-0833, 2021). A site's number counts its element's sites in the structure's order.", "The isomer shift is against CaSnO₃ or SnO₂, from the density at the nucleus by a straight line that is fitted to the measured shifts of 27 sites. How well it ranks similar crystals hasn't been tested.", "Spin–orbit coupling is left out, which can move the gradients at and beside Sn. In our tests it moved some heavy elements' by next to nothing, and Bi's in Bi₂Se₃ by over half."], "structure": {"cell": {"a": 4.926, "b": 11.524, "c": 16.013}, "sites": [["Sr", "4c", 0, 0.1284, 0.25], ["Sr", "8f", 0, 0.4074, 0.109], ["Zn", "8f", 0, 0.2891, 0.5962], ["Sn", "4c", 0, 0.8265, 0.25], ["Sn", "8f", 0, 0.1192, 0.0356]], "relaxed_in": "r²SCAN", "starting_structure": "a guess, made by putting other elements into a known structure and scaling its cell"}, "values": {"sites": {"Sn1": {"isomer_shift_mm_per_s": 1.87, "quadrupole_splitting_mm_per_s": 1.28, "Vzz_1e21_V_per_m2": -15.0, "asymmetry": 0.45, "Vzz_axis": "along a"}, "Sn2": {"isomer_shift_mm_per_s": 1.97, "quadrupole_splitting_mm_per_s": -1.17, "Vzz_1e21_V_per_m2": 13.1, "asymmetry": 0.67, "Vzz_axis": "towards a neighbouring Sn"}}, "mean_isomer_shift_mm_per_s": 1.93}, "ground_state": {"method": "r²SCAN", "program": "dft", "energy_above_hull_meV_per_atom": 49, "magnetic_order": "none"}, "notes_on_the_results": {"notes": ["By Löwdin's projections, Sn1's valence shell holds 1.37 s and 3.47 p electrons, of which the p orbital along the axis of Vzz holds 1.23 electrons, and the two across it 1.12 each on average; Sn2's valence shell holds 1.43 s and 3.29 p electrons, of which the p orbital along the axis of Vzz holds 0.91 electrons, and the two across it 1.19 each on average. These counts move charge from anions to cations, so they compare only between sites with like neighbours, and to about 0.03 electron. In our tests such counts followed large changes of a gradient, but not always those of about 10%. In a few test crystals an s electron was worth about +3.6 mm/s of shift, and a p electron −0.4."]}, "run_times": {"this_property": ["r²SCAN single point with electric field gradients, 2 runs (16 atoms): 27 s (240 k-points) and 35 s (480 k-points) on 16 vCPUs (Intel Xeon).", "r²SCAN single point (16 atoms, 240 k-points): 32 s on 16 vCPUs (Intel Xeon).", "Together these used 25 vCPU-minutes."]}}